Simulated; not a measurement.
{"formula": "AgInSeS", "space_group": "I2_12_12_1", "property": "dielectric response", "method": {"name": "r²SCAN perturbation theory for the field, and r²SCAN+rVV10 finite displacements for the vibrations, at 0 K", "program": "dft", "known_error": "In our tests against measurements, in r²SCAN, electronic permittivities over 5, in transition metals' compounds, were typically 16% too high (12 crystals)."}, "notes": ["In our tests on crystals that have gaps under 1.5 eV and no Pb or Bi, the electronic permittivity was up to 40% off.", "The indices and the reflectance, at normal incidence, hold well below the gap and above the vibrations, and the polarisability is by Clausius and Mossotti's relation. A single permittivity is a mean over directions, and the single index and the reflectance follow from the mean electronic permittivity. The principal indices are listed lowest first, and the birefringence is their spread.", "Tensors have x along a and y in the plane of a and b, and a Born tensor is that of the atom at its site's listed position, with a row for each direction of the field.", "The listed frequencies are harmonic, at Γ and transverse, with each degenerate set given once. Stability away from Γ wasn't calculated.", "The remaining notes are on the crystal's structure and ground state.", "r²SCAN+rVV10 puts Cu's and Ag's filled d levels too high, so such a compound's gap is typically 0.6 to 1.1 eV too narrow, and can close."], "caution": "Some of these results are doubtful; see the notes after them.", "structure": {"cell": {"a": 5.875, "b": 6.081, "c": 11.544}, "sites": [["Ag", "4c", 0, 0.25, 0.1054], ["In", "4c", 0, 0.25, 0.6253], ["Se", "4a", 0.757, 0, 0.25], ["S", "4b", 0.25, 0.9792, 0]], "relaxed_in": "r²SCAN+rVV10", "starting_structure": "a calculated one from the Materials Project"}, "values": {"static_permittivity": null, "electronic_permittivity": 7.38, "ionic_permittivity": null, "refractive_index": 2.72, "principal_refractive_indices": [2.711, 2.715, 2.727], "birefringence": 0.016, "reflectance_below_the_gap": 0.213, "electronic_polarisability_Å3_per_formula_unit": 16.7, "static_permittivity_tensor": null, "electronic_permittivity_tensor": [[7.35, 0, 0], [0, 7.37, 0], [0, 0, 7.44]], "born_charges_e": [{"site": "Ag", "mean": 1.17, "tensor": [[1.21, -0.05, 0], [0.11, 1.17, 0], [0, 0, 1.12]]}, {"site": "In", "mean": 2.88, "tensor": [[2.78, -0.26, 0], [0.31, 2.81, 0], [0, 0, 3.04]]}, {"site": "Se", "mean": -1.89, "tensor": [[-1.67, 0, 0], [0, -2.08, -0.7], [0, -0.64, -1.92]]}, {"site": "S", "mean": -2.16, "tensor": [[-2.33, 0, -0.78], [0, -1.9, 0], [-0.7, 0, -2.24]]}], "infrared_active_frequencies_cm-1": [4, 32, 45, 65, 68, 102, 131, 146, 147, 199, 204, 216, 226, 227, 283, 308, 314], "permittivity_that_each_adds": null, "other_optical_frequencies_cm-1": [52, 132, 189, 290], "highest_polar_longitudinal_frequency_cm-1": 331}, "ground_state": {"method": "r²SCAN+rVV10", "program": "dft", "energy_above_hull_meV_per_atom": 5, "magnetic_order": "none"}, "notes_on_the_results": {"notes": ["The least direct gap is only 0.61 eV in r²SCAN, whose gaps are usually too narrow, so the electronic permittivity and the figures that follow from it may be too large. In our tests r²SCAN's ε∞ was 7% above measurement in GaAs, but 29% in Cu₂O, whose band edge has d states.", "The static permittivity is too unsure to count as a result. A polar vibration, at 4 cm⁻¹, is too near zero to tell whether the crystal would distort, since for such a vibration a real frequency under 20 cm⁻¹ can't be told from an imaginary one. As calculated, the static permittivity would be 10.3 along a, 21.7 along b and 10.7 along c, with a mean of 14.3. The polar vibrations' mean frequency, weighted by what each adds and taken over inverse squares, is only roughly 6 cm⁻¹.", "The lowest optical vibration's kinetic energy is 73% Ag and 13% Se, and the highest one's 92% S.", "The stiffness against its softest strain is too small, or too uncertain, to tell whether the structure is mechanically stable."]}, "run_times": {"this_property": ["r²SCAN+rVV10 finite-difference Γ-point phonons with their ground state, 2 runs (8 atoms): 1.8 min (200 k-points) and 7.2 min (720 k-points) on 16 vCPUs (AMD EPYC).", "r²SCAN DFPT permittivity and Born charges with their ground state (8 atoms, 200 k-points, further k-points of its own for the field's response): 53 s on 16 vCPUs (AMD EPYC).", "Together these used 2.6 vCPU-hours."]}}